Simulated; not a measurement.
{"property": "hyperfine couplings of a paramagnetic defect, as ESR and ENDOR would see them", "host": "silicon", "formula": "Si", "defect": "Au on a site of Si next to an interstitial Cr", "symbol": "Au_Si–Cr_i", "charge": -1, "spin_S": "2", "method": "Every coupling is calculated by DFT, and not measured, in the plane-wave PAW program VASP 6.6.1 (a patched build), with the tensors as in Szász, Hornos, Marsman and Gali (Phys. Rev. B 88, 075202). Each is under its method's name: the screened hybrid HSE06; DD-PBE0, an unscreened hybrid with a share of 1/ε∞ = 0.089 of exact exchange (with ε∞ from HSE06 in our DFT code); the meta-GGA r²SCAN; or the GGA PBEsol. With less exact exchange a trapped carrier tends to spread further. The cell has 216 sites, on r²SCAN's lattice from our DFT code, with the Γ point alone, a cutoff of 400 eV and the PAW files Au, Cr_pv and Si_GW. The starting structure and the spin came from an earlier search over sites, shapes and spins, in r²SCAN and HSE06 in our DFT code. HSE06 relaxed it at that spin, aiming at forces under 0.05 eV/Å. Each method was then made self-consistent at that one structure and spin, from HSE06's orbitals. To show the one k-point's error, which is probably smaller in the hybrids, PBEsol was also run on a 2×2×2 Monkhorst–Pack mesh. The contact term includes VASP's perturbative term for the core's polarisation at Au and Cr, which VASP finds with a GGA's potential in every method. It leaves out the frozen core's polarisation at Si. No quadrupole coupling is given for Au, as the field gradient there depends too much on the PAW file or on spin–orbit coupling. No zero-field splitting is given, since this method can't give one for spins on heavier atoms or on separate anions. The calculation is scalar-relativistic, with no spin–orbit coupling, and so has no g shift and no orbital term. It has no vibrations either. Nuclear spins, moments and abundances are from EasySpin's table, after Stone (IAEA INDC(NDS)-0658 and 0650).", "lab_check": "For transition-metal guests' own nuclei, the method missed its check against 28 measured couplings: HSE06's median error in a coupling's size was 39%, with 8 within 30%. DD-PBE0's was 39%, r²SCAN's 51% and PBEsol's 48%. Even the 16 d³ and d⁵ ions of V to Fe, which have little orbital moment, were all too small in size in HSE06, by 30 to 57%. The 5 d⁷ and d⁸ ions of Co, Ni and Cu, whose orbital term is left out, were all too large, by 15 to 216%. For nuclei other than transition-metal guests' own, the method passed its check against 73 measured couplings of 45 centres: HSE06's median error in a coupling's size was 7%, with 65 within 30%. DD-PBE0's was 7%, r²SCAN's 10% and PBEsol's 19%. HSE06's median error in 16 measured quadrupole couplings' sizes was 8%, and 58 of 71 centres had the point group of their source's model. Signs weren't checked, and many of the measured values were read from abstracts or from others' tables. Another 8 measured centres have no finished calculation.", "known_error": "In tests in HSE06 on a few centres, the largest coupling of the atom with the most spin changed by up to 7% in a cell twice as large (5 centres, in SiC, AlN, Si₃N₄ and HfO₂), by up to 3% with a higher cutoff and finer grids (9 centres), and by under 1% when relaxed further (10). In the first two of those tests, weaker couplings changed by up to 11% and 6%. All of those were at the Γ point. For five more centres in smaller cells of InGaZnO₄, In₂O₃ and ZnO, three of them at a mean-value point, the higher cutoff and finer grids changed none by over 4%. In narrower gaps the spin reaches further, and the errors are larger: for Se⁺ in Si, in PBEsol, 512 sites on a mesh changed the nearest Si's coupling by about 20%, and a weaker one by over a factor of two. Each PAW file was tested on a few small radicals or free ions, against all-electron X2C in PySCF in the same functional, with the coupling's operator by our own code. Each isotope below has VASP's error in a for the worst test with s-like spin, and for the worst with pure p or d spin, whose a comes from polarisation alone, where there was such a test. Those errors are percentages of the all-electron HSE06 value, and a positive one lies on the side away from zero. With p or d spin, much of r²SCAN's and PBEsol's difference from HSE06 in a is this error in the core's treatment, so b and the atoms' spins compare the functionals more fairly. The field gradients weren't tested in that way. Quadrupole couplings of B, Zn, Ga, Ge and In may be somewhat off. Searching 61 defects again, with three times the random moves, found a lower state at 7 of their 183 stable charges (4%).", "definitions": "Couplings are for H = S·A·I, with the state's whole spin S, and include the sign of the isotope's magnetic moment. The isotropic part a is the contact term. The axial part b is half of the dipolar principal value of largest size, so an axial tensor has a + 2b along its axis and a − b across it. At g = 2, 28.0 MHz splits a line by 1 mT. Vzz is the electric field gradient's principal value of largest size, and η is |Vxx − Vyy|/|Vzz|. In the methods other than HSE06, b and Vzz are from the principal values whose axes lie nearest to HSE06's. An atom's spin is the net spin, in electrons, of all the space that is nearer to it than to any other atom, so a vacancy's is shared among its neighbours. The parts by angular momentum are those within its PAW sphere, which misses much of a diffuse orbital and can take in some of a neighbour's. Places are in Å from the defect's middle. They and the axes are in the Cartesian frame of the primitive cell below. A small v is a vacancy.", "notes": ["In PBEsol a level is partly filled, or a filled one lies above an empty one, so there the state isn't a gapped ground state at this spin.", "In PBEsol the largest coupling of the atom with the most spin differs between the one k-point and the mesh by 66% of the larger, so the other methods' values may be rough too.", "Spin lies in the d shell of Cr. Except in high-spin d⁵ and octahedral d³, the missing orbital term can change its couplings by up to a factor of three, or even their sign."], "structure_in_HSE06": {"in_words": "One Au lies on a 4-fold site of Si, with 4 Si at 2.32 to 2.48 Å and 1 Cr at 2.59 Å. One Cr lies between the sites, with 9 Si at 2.48 to 2.80 Å and 1 Au at 2.59 Å. Those two atoms are 2.59 Å apart.", "atoms_as_element_x_y_z_spin": ["Au 0.72 0.78 -0.74 -0.10", "Cr -0.72 -0.78 0.74 3.79", "Si 2.10 2.07 -2.09 -0.02", "Si -0.73 2.02 0.76 0.02", "Si -0.70 -0.80 -1.97 -0.10", "Si 1.96 -0.80 0.72 -0.10", "Si 0.73 -2.20 2.16 0.09", "Si -2.14 -2.20 -0.73 0.09", "Si -2.15 0.73 2.16 0.08", "Si -3.43 -0.74 0.73 0.05", "Si -0.72 -0.73 3.45 0.05", "Si -0.72 -3.49 0.72 0.05"]}, "spin_on_all_atoms_by_element": {"HSE06": {"Au": -0.1, "Cr": 3.79, "Si": 0.31}, "DD-PBE0": {"Au": -0.08, "Cr": 3.36, "Si": 0.72}, "r²SCAN": {"Au": -0.1, "Cr": 3.45, "Si": 0.65}, "PBEsol": {"Au": -0.05, "Cr": 2.67, "Si": 1.38}, "PBEsol on the mesh": {"Au": -0.04, "Cr": 2.97, "Si": 1.07}}, "isotopes": {"⁵³Cr": {"I": "3/2", "γ/2π_MHz/T": -2.411, "Q_barn": -0.15, "natural_abundance_percent": 9.501, "tests_on_radicals": {"with pure d spin": {"all_electron_a_in_HSE06_MHz": 62.9, "VASP's_error_percent": {"HSE06": 1, "r²SCAN": 27, "PBEsol": 7}}}}, "¹⁹⁷Au": {"I": "3/2", "γ/2π_MHz/T": 0.741, "Q_barn": 0.547, "natural_abundance_percent": 100.0, "tests_on_radicals": {"with pure d spin": {"all_electron_a_in_HSE06_MHz": -179, "VASP's_error_percent": {"HSE06": -9, "PBEsol": 14}}, "with s-like spin": {"all_electron_a_in_HSE06_MHz": 2786, "VASP's_error_percent": {"HSE06": 5, "r²SCAN": 8, "PBEsol": 12}}, "VASP's_error_in_b_in_HSE06_percent": 25}}, "²⁹Si": {"I": "1/2", "γ/2π_MHz/T": -8.465, "natural_abundance_percent": 4.6832, "tests_on_radicals": {"with s-like spin": {"all_electron_a_in_HSE06_MHz": -416, "VASP's_error_percent": {"HSE06": 1, "r²SCAN": -5, "PBEsol": 2}}, "with pure p spin": {"all_electron_a_in_HSE06_MHz": -145, "VASP's_error_percent": {"HSE06": 3, "r²SCAN": -15, "PBEsol": 8}}, "VASP's_error_in_b_in_HSE06_percent": -1}}}, "about_the_shells": "No symmetry was imposed on the runs. The approximate point group has those of the crystal's operations that keep the nearby atoms within 0.07 Å (0.2 Å in a flexible network, if its bonds match), and the main spins and their couplings within 15%, in HSE06 or on a mesh if one was run. Spins and tensors are averaged over it, since the supercell and its k-point often have less symmetry than the defect. Where they split like nuclei by more than that, the group found is too low. A shell is the nuclei of one element that lie about as far from the defect's middle and whose principal values match within about 5% of the largest, by symmetry or by chance. Its values are their mean, and its place, neighbours and axis are those of one of them. Only the defect's own atoms, those with the most spin and the most strongly coupled are given, and none that lies nearly as close to the defect's image in the next cell. The values are for one frozen structure, whose spin can be gathered on fewer atoms than ESR finds. A real centre that hops or tunnels between like distortions shows their average, and one on another of the host's sites may differ.", "approximate_point_group": "Cs", "shells": [{"nucleus": "⁵³Cr", "count": 1, "role": "the defect's own and the one with the most spin in HSE06", "caution": "Some of these results are doubtful; see the notes after them.", "place_Å": "-0.72 -0.78 0.74", "neighbours": "9 Si at 2.48 to 2.80 Å and 1 Au at 2.59 Å", "spin_on_each_atom": {"HSE06": 3.794, "DD-PBE0": 3.363, "r²SCAN": 3.454, "PBEsol": 2.67, "PBEsol on the mesh": 2.973}, "spin_in_its_sphere_in_HSE06": {"s": 0.043, "p": 0.041, "d": 3.539}, "isotropic_a_MHz": {"HSE06": 11.8, "DD-PBE0": 7.15, "r²SCAN": -3.58, "PBEsol": 3.12, "PBEsol on the mesh": 6.68}, "core's_part_of_a_in_HSE06_MHz": 50.7, "axial_b_MHz": {"HSE06": -1.25, "DD-PBE0": -1.22, "r²SCAN": -0.94, "PBEsol": -1.18, "PBEsol on the mesh": -1.33}, "principal_values_in_HSE06_MHz": [13.7, 12.5, 9.33], "axis_of_b_in_HSE06": "-0.14 0.98 0.14", "quadrupole_coupling_eQVzz/h_MHz": {"HSE06": -9.53, "DD-PBE0": -7.09, "r²SCAN": -6.45, "PBEsol": -3.29, "PBEsol on the mesh": -5.91}, "η_in_HSE06": 0.99, "notes_on_the_results": {"caution": ["Between the one k-point and the mesh, PBEsol differs by over a third in this shell's largest hyperfine coupling and quadrupole coupling, so every method is rough there."]}}, {"nucleus": "¹⁹⁷Au", "count": 1, "role": "the defect's own", "caution": "Some of these results are doubtful; see the notes after them.", "place_Å": "0.72 0.78 -0.74", "from_the_nearest_atom_with_the_most_spin_Å": 2.59, "neighbours": "4 Si at 2.32 to 2.48 Å and 1 Cr at 2.59 Å", "spin_on_each_atom": {"HSE06": -0.101, "DD-PBE0": -0.08, "r²SCAN": -0.1, "PBEsol": -0.051, "PBEsol on the mesh": -0.044}, "spin_in_its_sphere_in_HSE06": {"s": 0.003, "p": -0.058, "d": -0.015}, "isotropic_a_MHz": {"HSE06": 8.41, "DD-PBE0": 10.8, "r²SCAN": 12.7, "PBEsol": 13.8, "PBEsol on the mesh": 7.79}, "core's_part_of_a_in_HSE06_MHz": 0.21, "axial_b_MHz": {"HSE06": -2.83, "DD-PBE0": -2.13, "r²SCAN": -2.21, "PBEsol": -1.2, "PBEsol on the mesh": -1.33}, "principal_values_in_HSE06_MHz": [11.8, 10.7, 2.75], "axis_of_b_in_HSE06": "0.71 0.00 0.71", "notes_on_the_results": {"caution": ["Between the one k-point and the mesh, PBEsol differs by over a third in this shell's largest hyperfine coupling, so every method is rough there."]}}, {"nucleus": "²⁹Si", "count": 2, "place_Å": "1.96 -0.80 0.72", "from_the_nearest_atom_with_the_most_spin_Å": 2.68, "neighbours": "3 Si at 2.34 to 2.36 Å, 1 Au at 2.48 Å and 1 Cr at 2.68 Å", "spin_on_each_atom": {"HSE06": -0.097, "DD-PBE0": -0.061, "r²SCAN": -0.078, "PBEsol": -0.018, "PBEsol on the mesh": -0.019}, "spin_in_its_sphere_in_HSE06": {"s": -0.015, "p": -0.048, "d": 0.004}, "isotropic_a_MHz": {"HSE06": 33.7, "DD-PBE0": 26.0, "r²SCAN": 29.6, "PBEsol": 17.4, "PBEsol on the mesh": 17.7}, "axial_b_MHz": {"HSE06": 3.94, "DD-PBE0": 3.25, "r²SCAN": 3.62, "PBEsol": 2.43, "PBEsol on the mesh": 2.2}, "principal_values_in_HSE06_MHz": [41.6, 30.7, 28.8], "axis_of_b_in_HSE06": "0.76 -0.42 0.49"}, {"nucleus": "²⁹Si", "count": 1, "place_Å": "-3.52 2.02 3.52", "from_the_nearest_atom_with_the_most_spin_Å": 4.83, "neighbours": "4 Si at 2.32 to 2.36 Å", "spin_on_each_atom": {"HSE06": 0.025, "DD-PBE0": 0.032, "r²SCAN": 0.03, "PBEsol": 0.038, "PBEsol on the mesh": 0.039}, "spin_in_its_sphere_in_HSE06": {"s": 0.006, "p": 0.006, "d": 0.002}, "isotropic_a_MHz": {"HSE06": -13.7, "DD-PBE0": -16.4, "r²SCAN": -17.2, "PBEsol": -16.6, "PBEsol on the mesh": -15.5}, "axial_b_MHz": {"HSE06": -0.74, "DD-PBE0": -0.89, "r²SCAN": -0.84, "PBEsol": -0.97, "PBEsol on the mesh": -0.97}, "principal_values_in_HSE06_MHz": [-15.2, -13.0, -12.9], "axis_of_b_in_HSE06": "-0.57 0.59 0.57"}, {"nucleus": "²⁹Si", "count": 1, "place_Å": "-2.15 0.73 2.16", "from_the_nearest_atom_with_the_most_spin_Å": 2.51, "neighbours": "4 Si at 2.32 to 2.42 Å and 1 Cr at 2.51 Å", "spin_on_each_atom": {"HSE06": 0.078, "DD-PBE0": 0.093, "r²SCAN": 0.087, "PBEsol": 0.106, "PBEsol on the mesh": 0.105}, "spin_in_its_sphere_in_HSE06": {"s": -0.005, "p": 0.009, "d": 0.011}, "isotropic_a_MHz": {"HSE06": 11.1, "DD-PBE0": 9.4, "r²SCAN": 10.0, "PBEsol": 5.95, "PBEsol on the mesh": 5.66}, "axial_b_MHz": {"HSE06": 0.99, "DD-PBE0": 1.18, "r²SCAN": 1.18, "PBEsol": 1.29, "PBEsol on the mesh": 1.16}, "principal_values_in_HSE06_MHz": [13.1, 10.2, 10.1], "axis_of_b_in_HSE06": "0.67 -0.33 -0.67"}, {"nucleus": "²⁹Si", "count": 2, "place_Å": "-2.14 -2.20 -0.73", "from_the_nearest_atom_with_the_most_spin_Å": 2.49, "neighbours": "4 Si at 2.32 to 2.44 Å and 1 Cr at 2.49 Å", "spin_on_each_atom": {"HSE06": 0.094, "DD-PBE0": 0.113, "r²SCAN": 0.11, "PBEsol": 0.123, "PBEsol on the mesh": 0.117}, "spin_in_its_sphere_in_HSE06": {"s": -0.004, "p": 0.017, "d": 0.009}, "isotropic_a_MHz": {"HSE06": 9.15, "DD-PBE0": 8.0, "r²SCAN": 7.83, "PBEsol": 5.39, "PBEsol on the mesh": 5.22}, "axial_b_MHz": {"HSE06": 1.14, "DD-PBE0": 1.43, "r²SCAN": 1.46, "PBEsol": 1.52, "PBEsol on the mesh": 1.33}, "principal_values_in_HSE06_MHz": [11.4, 8.53, 7.49], "axis_of_b_in_HSE06": "0.59 0.65 0.48"}, {"nucleus": "²⁹Si", "count": 2, "place_Å": "2.04 -3.54 3.53", "from_the_nearest_atom_with_the_most_spin_Å": 4.8, "neighbours": "4 Si at 2.31 to 2.36 Å", "spin_on_each_atom": {"HSE06": 0.008, "DD-PBE0": 0.019, "r²SCAN": 0.016, "PBEsol": 0.032, "PBEsol on the mesh": 0.029}, "spin_in_its_sphere_in_HSE06": {"s": 0.003, "p": -0.003, "d": 0.002}, "isotropic_a_MHz": {"HSE06": -7.24, "DD-PBE0": -9.63, "r²SCAN": -10.1, "PBEsol": -11.2, "PBEsol on the mesh": -10.7}, "axial_b_MHz": {"HSE06": -0.08, "DD-PBE0": -0.33, "r²SCAN": -0.24, "PBEsol": -0.64, "PBEsol on the mesh": -0.57}, "principal_values_in_HSE06_MHz": [-7.4, -7.21, -7.12], "axis_of_b_in_HSE06": "0.73 -0.61 0.30"}, {"nucleus": "²⁹Si", "count": 2, "place_Å": "-3.42 -0.73 -4.70", "from_the_nearest_atom_with_the_most_spin_Å": 6.08, "neighbours": "4 Si at 2.36 Å", "spin_on_each_atom": {"HSE06": -0.023, "DD-PBE0": -0.018, "r²SCAN": -0.02, "PBEsol": -0.011, "PBEsol on the mesh": -0.013}, "spin_in_its_sphere_in_HSE06": {"s": -0.003, "p": -0.009, "d": -0.001}, "isotropic_a_MHz": {"HSE06": 5.67, "DD-PBE0": 3.99, "r²SCAN": 4.84, "PBEsol": 0.94, "PBEsol on the mesh": 3.22}, "axial_b_MHz": {"HSE06": 0.71, "DD-PBE0": 0.61, "r²SCAN": 0.67, "PBEsol": 0.47, "PBEsol on the mesh": 0.39}, "principal_values_in_HSE06_MHz": [7.09, 5.09, 4.84], "axis_of_b_in_HSE06": "0.60 0.57 0.56"}], "agreement_between_methods": {"about": "Each is against HSE06. The overlap is 1 − Σ|s − s′|/Σ(|s| + |s′|) over all atoms, and is 1 where their spins are the same. The counts and the mean are over the shells above that have a principal value of 5 MHz or more in HSE06, and the mean is of the changes' sizes, in the principal value whose axis lies nearest to that of HSE06's largest.", "DD-PBE0": {"overlap_of_the_atoms'_spins": 0.91, "shells_with_the_same_sign_of_a": "8 of 8", "same_strongest_shell": true, "mean_change_in_the_largest_principal_value_percent": 22}, "r²SCAN": {"overlap_of_the_atoms'_spins": 0.92, "shells_with_the_same_sign_of_a": "7 of 8", "same_strongest_shell": true, "mean_change_in_the_largest_principal_value_percent": 32}, "PBEsol": {"overlap_of_the_atoms'_spins": 0.75, "shells_with_the_same_sign_of_a": "8 of 8", "same_strongest_shell": true, "mean_change_in_the_largest_principal_value_percent": 47}}, "host_crystal": {"space_group": "Fd-3m", "primitive_cell_Å": ["0.0000 2.7221 -2.7221", "-2.7221 -2.7221 0.0000", "0.0000 2.7221 2.7221"], "supercell_matrix": [[-3, -6, -3], [-3, 0, 3], [-3, 0, -3]], "nearest_image_Å": 16.3}, "run_times": ["a rough start in PBEsol or PBEsol+U, an HSE06 relaxation, and the couplings in HSE06 and then in the three other methods, and in PBEsol on a mesh, in VASP (217 atoms): 7,837 s on 32 vCPUs (Intel Xeon)."]}